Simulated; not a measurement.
{"series": "desorption of a radical, as the crystal changes (reaction: H* → H(g); face: (001)-2×2; cover of the other sites: H; other atom's group: H; at a surface P atom)", "what_changes": "the crystal", "about": "These values are gathered from the members' own records, and the series may have further members that aren't given here. A pair of members is compared in the methods that have both. The methods disagree on it if two put it in opposite orders, each by more than any stated margin, and it's otherwise too close to tell if one is within that margin. Signs are counted likewise. A percentage is null where the mean size is within the margin. Agreement between methods doesn't show that they're right.", "quantities": [{"quantity": "the desorption energy, in eV", "methods_and_checks": ["Plane-wave PAW DFT on slabs in the DFT code, with no zero-point terms. A learned potential proposed the structures, r²SCAN+rVV10 converged them, and any other method is a single point on those. Too few measurements were found to check this sort of step. Against the measured barrier to methyl's desorption from GaAs(001), whose face and coverage needn't be ours, r²SCAN+rVV10 was 0.37 eV too low (19% of its size). On the same structures the error was 0.26 eV (13%) in HSE06-D3(BJ), 0.36 eV (18%) in rev-vdW-DF2, 0.74 eV (38%) in RPBE. RPBE has no dispersion term, so can put a state that dispersion binds, as it does a large adsorbed molecule, far too high. The methods' agreement is therefore also counted without it."], "members": [{"member": "GaP", "r²SCAN+rVV10": 3.41, "HSE06-D3(BJ)": 3.47, "rev-vdW-DF2": 3.45, "RPBE": 3.25}, {"member": "InP", "r²SCAN+rVV10": 3.32, "HSE06-D3(BJ)": 3.37, "rev-vdW-DF2": 3.36, "RPBE": 3.18}, {"member": "In₀.₅Ga₀.₅P", "r²SCAN+rVV10": 3.32, "HSE06-D3(BJ)": 3.38, "rev-vdW-DF2": 3.37, "RPBE": 3.18}], "agreement": {"margin": 0.03, "all methods but RPBE": {"on_each_member's_sign": {"agree": 3, "disagree": 0}, "on_each_pair's_order": {"agree": 2, "disagree": 0, "too_close_to_tell": 1}}, "all methods": {"on_each_member's_sign": {"agree": 3, "disagree": 0}, "on_each_pair's_order": {"agree": 2, "disagree": 0, "too_close_to_tell": 1}}, "HSE06-D3(BJ) against r²SCAN+rVV10": {"on_each_member's_sign": {"agree": 3, "disagree": 0}, "on_each_pair's_order": {"agree": 2, "disagree": 0, "too_close_to_tell": 1}, "mean_difference": 0.0567, "mean_absolute_difference_as_percent_of_the_mean_size": 1.7, "mean_absolute_difference_in_changes_between_members_as_percent_of_their_mean_size": 11.1}, "rev-vdW-DF2 against r²SCAN+rVV10": {"on_each_member's_sign": {"agree": 3, "disagree": 0}, "on_each_pair's_order": {"agree": 2, "disagree": 0, "too_close_to_tell": 1}, "mean_difference": 0.0433, "mean_absolute_difference_as_percent_of_the_mean_size": 1.3, "mean_absolute_difference_in_changes_between_members_as_percent_of_their_mean_size": 11.1}, "RPBE against r²SCAN+rVV10": {"on_each_member's_sign": {"agree": 3, "disagree": 0}, "on_each_pair's_order": {"agree": 2, "disagree": 0, "too_close_to_tell": 1}, "mean_difference": -0.147, "mean_absolute_difference_as_percent_of_the_mean_size": 4.4, "mean_absolute_difference_in_changes_between_members_as_percent_of_their_mean_size": 22.2}}}]}